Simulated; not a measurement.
{"series": "Core levels after adsorption of SiF2 on α-Al₂O₃(0001)", "what_changes": "how the surface is ended", "about": "These values are gathered from the members' own records, and the series may have further members that aren't given here. A pair of members is compared in the methods that have both. The methods disagree on it if two put it in opposite orders, each by more than any stated margin, and it's otherwise too close to tell if one is within that margin. Signs are counted likewise. A percentage is null where the mean size is within the margin. Agreement between methods doesn't show that they're right.", "quantities": [{"quantity": "Si 2p3/2 binding energy from the clean face's vacuum level, in eV", "methods_and_checks": ["Plane-wave PAW DFT in VASP 6.6.1, as the difference of total energies with and without a core hole, corrected on a surface for the hole's periodic images. Each functional takes the same structure, which r²SCAN+rVV10 in our DFT code relaxed, mostly from a learned potential's proposal. Each element's binding energies are tied to one measured line, so the functionals' agreement on their size shows little, and it's their changes between members that test them. The runs have a frozen core, and on our test molecules r²SCAN's 2p shifts of Al, Si, P and S were on average 6 to 7% larger than all-electron PySCF's, by up to 0.6 eV, and some metals' were off by as large a share or more. A small shift whose initial- and final-state parts nearly cancel can be off by a larger one. A member with unlike atoms of an element gives the sort that its note names. Unless the quantity names an element, that atom can be of another element from one member to the next, as the one that binds comes first. Outside metals each face has its own zero, its vacuum level, so a change of binding energy between faces includes that of their potentials, and spectra wouldn't show it as it stands. Members can differ in their site and coverage, and their own records have the known errors."], "members": [{"member": "bare α-Al₂O₃(0001)", "note": "2p3/2 of Si in SiF2, bonded to 2 F, and to O of the surface; its own record has a doubt; its sort is unchecked against measurements", "r²SCAN": 107.44, "HSE06": 107.58, "PBEsol": 107.37}, {"member": "hydroxylated α-Al₂O₃(0001), with 15.3 bridging OH per nm²", "note": "2p3/2 of Si in SiF2, bonded to 2 F, and to O of the surface; its sort is unchecked against measurements", "r²SCAN": 106.18, "HSE06": 106.27, "PBEsol": 106.15}], "agreement": {"margin": 0.1, "all methods": {"on_each_member's_sign": {"agree": 2, "disagree": 0}, "on_each_pair's_order": {"agree": 1, "disagree": 0}}, "HSE06 against r²SCAN": {"on_each_member's_sign": {"agree": 2, "disagree": 0}, "on_each_pair's_order": {"agree": 1, "disagree": 0}, "mean_difference": 0.115, "mean_absolute_difference_as_percent_of_the_mean_size": 0.1, "mean_absolute_difference_in_changes_between_members_as_percent_of_their_mean_size": 4.0}, "PBEsol against r²SCAN": {"on_each_member's_sign": {"agree": 2, "disagree": 0}, "on_each_pair's_order": {"agree": 1, "disagree": 0}, "mean_difference": -0.05, "mean_absolute_difference_as_percent_of_the_mean_size": 0.0, "mean_absolute_difference_in_changes_between_members_as_percent_of_their_mean_size": 3.2}}}, {"quantity": "shift from free SiF2's Si bonded to 2 F, in eV", "methods_and_checks": ["Plane-wave PAW DFT in VASP 6.6.1, as the difference of total energies with and without a core hole, corrected on a surface for the hole's periodic images. Each functional takes the same structure, which r²SCAN+rVV10 in our DFT code relaxed, mostly from a learned potential's proposal. Each element's binding energies are tied to one measured line, so the functionals' agreement on their size shows little, and it's their changes between members that test them. The runs have a frozen core, and on our test molecules r²SCAN's 2p shifts of Al, Si, P and S were on average 6 to 7% larger than all-electron PySCF's, by up to 0.6 eV, and some metals' were off by as large a share or more. A small shift whose initial- and final-state parts nearly cancel can be off by a larger one. A member with unlike atoms of an element gives the sort that its note names. Unless the quantity names an element, that atom can be of another element from one member to the next, as the one that binds comes first. Outside metals each face has its own zero, its vacuum level, so a change of binding energy between faces includes that of their potentials, and spectra wouldn't show it as it stands. Members can differ in their site and coverage, and their own records have the known errors."], "members": [{"member": "bare α-Al₂O₃(0001)", "note": "2p3/2 of Si in SiF2, bonded to 2 F, and to O of the surface; counted from free SiF2's Si bonded to 2 F; its own record has a doubt; its sort is unchecked against measurements", "r²SCAN": -2.76, "HSE06": -2.77, "PBEsol": -2.82}, {"member": "hydroxylated α-Al₂O₃(0001), with 15.3 bridging OH per nm²", "note": "2p3/2 of Si in SiF2, bonded to 2 F, and to O of the surface; counted from free SiF2's Si bonded to 2 F; its sort is unchecked against measurements", "r²SCAN": -4.02, "HSE06": -4.09, "PBEsol": -4.03}], "agreement": {"margin": 0.1, "all methods": {"on_each_member's_sign": {"agree": 2, "disagree": 0}, "on_each_pair's_order": {"agree": 1, "disagree": 0}}, "HSE06 against r²SCAN": {"on_each_member's_sign": {"agree": 2, "disagree": 0}, "on_each_pair's_order": {"agree": 1, "disagree": 0}, "mean_difference": -0.04, "mean_absolute_difference_as_percent_of_the_mean_size": 1.2, "mean_absolute_difference_in_changes_between_members_as_percent_of_their_mean_size": 4.8}, "PBEsol against r²SCAN": {"on_each_member's_sign": {"agree": 2, "disagree": 0}, "on_each_pair's_order": {"agree": 1, "disagree": 0}, "mean_difference": -0.035, "mean_absolute_difference_as_percent_of_the_mean_size": 1.0, "mean_absolute_difference_in_changes_between_members_as_percent_of_their_mean_size": 4.0}}}, {"quantity": "F 1s binding energy from the clean face's vacuum level, in eV", "methods_and_checks": ["Plane-wave PAW DFT in VASP 6.6.1, as the difference of total energies with and without a core hole, corrected on a surface for the hole's periodic images. Each functional takes the same structure, which r²SCAN+rVV10 in our DFT code relaxed, mostly from a learned potential's proposal. Each element's binding energies are tied to one measured line, so the functionals' agreement on their size shows little, and it's their changes between members that test them. The runs have a frozen core, and on our test molecules r²SCAN's 2p shifts of Al, Si, P and S were on average 6 to 7% larger than all-electron PySCF's, by up to 0.6 eV, and some metals' were off by as large a share or more. A small shift whose initial- and final-state parts nearly cancel can be off by a larger one. A member with unlike atoms of an element gives the sort that its note names. Unless the quantity names an element, that atom can be of another element from one member to the next, as the one that binds comes first. Outside metals each face has its own zero, its vacuum level, so a change of binding energy between faces includes that of their potentials, and spectra wouldn't show it as it stands. Members can differ in their site and coverage, and their own records have the known errors."], "members": [{"member": "bare α-Al₂O₃(0001)", "note": "1s of F in SiF2, bonded to Si, and to Al of the surface; its own record has a doubt; its sort is unchecked against measurements", "r²SCAN": 691.77, "HSE06": 691.66, "PBEsol": 691.71}, {"member": "hydroxylated α-Al₂O₃(0001), with 15.3 bridging OH per nm²", "note": "1s of F in SiF2, bonded to Si; its sort is unchecked against measurements", "r²SCAN": 689.97, "HSE06": 689.84, "PBEsol": 689.96}], "agreement": {"margin": 0.1, "all methods": {"on_each_member's_sign": {"agree": 2, "disagree": 0}, "on_each_pair's_order": {"agree": 1, "disagree": 0}}, "HSE06 against r²SCAN": {"on_each_member's_sign": {"agree": 2, "disagree": 0}, "on_each_pair's_order": {"agree": 1, "disagree": 0}, "mean_difference": -0.12, "mean_absolute_difference_as_percent_of_the_mean_size": 0.0, "mean_absolute_difference_in_changes_between_members_as_percent_of_their_mean_size": 1.1}, "PBEsol against r²SCAN": {"on_each_member's_sign": {"agree": 2, "disagree": 0}, "on_each_pair's_order": {"agree": 1, "disagree": 0}, "mean_difference": -0.035, "mean_absolute_difference_as_percent_of_the_mean_size": 0.0, "mean_absolute_difference_in_changes_between_members_as_percent_of_their_mean_size": 2.8}}}, {"quantity": "shift from free SiF2's F bonded to Si, in eV", "methods_and_checks": ["Plane-wave PAW DFT in VASP 6.6.1, as the difference of total energies with and without a core hole, corrected on a surface for the hole's periodic images. Each functional takes the same structure, which r²SCAN+rVV10 in our DFT code relaxed, mostly from a learned potential's proposal. Each element's binding energies are tied to one measured line, so the functionals' agreement on their size shows little, and it's their changes between members that test them. The runs have a frozen core, and on our test molecules r²SCAN's 2p shifts of Al, Si, P and S were on average 6 to 7% larger than all-electron PySCF's, by up to 0.6 eV, and some metals' were off by as large a share or more. A small shift whose initial- and final-state parts nearly cancel can be off by a larger one. A member with unlike atoms of an element gives the sort that its note names. Unless the quantity names an element, that atom can be of another element from one member to the next, as the one that binds comes first. Outside metals each face has its own zero, its vacuum level, so a change of binding energy between faces includes that of their potentials, and spectra wouldn't show it as it stands. Members can differ in their site and coverage, and their own records have the known errors."], "members": [{"member": "bare α-Al₂O₃(0001)", "note": "1s of F in SiF2, bonded to Si, and to Al of the surface; counted from free SiF2's F bonded to Si; its own record has a doubt; its sort is unchecked against measurements", "r²SCAN": -1.44, "HSE06": -1.45, "PBEsol": -1.5}, {"member": "hydroxylated α-Al₂O₃(0001), with 15.3 bridging OH per nm²", "note": "1s of F in SiF2, bonded to Si; counted from free SiF2's F bonded to Si; its sort is unchecked against measurements", "r²SCAN": -3.24, "HSE06": -3.28, "PBEsol": -3.25}], "agreement": {"margin": 0.1, "all methods": {"on_each_member's_sign": {"agree": 2, "disagree": 0}, "on_each_pair's_order": {"agree": 1, "disagree": 0}}, "HSE06 against r²SCAN": {"on_each_member's_sign": {"agree": 2, "disagree": 0}, "on_each_pair's_order": {"agree": 1, "disagree": 0}, "mean_difference": -0.025, "mean_absolute_difference_as_percent_of_the_mean_size": 1.1, "mean_absolute_difference_in_changes_between_members_as_percent_of_their_mean_size": 1.7}, "PBEsol against r²SCAN": {"on_each_member's_sign": {"agree": 2, "disagree": 0}, "on_each_pair's_order": {"agree": 1, "disagree": 0}, "mean_difference": -0.035, "mean_absolute_difference_as_percent_of_the_mean_size": 1.5, "mean_absolute_difference_in_changes_between_members_as_percent_of_their_mean_size": 2.8}}}, {"quantity": "shift from the substrate's own line, of a surface atom that the species has changed, in eV", "methods_and_checks": ["Plane-wave PAW DFT in VASP 6.6.1, as the difference of total energies with and without a core hole, corrected on a surface for the hole's periodic images. Each functional takes the same structure, which r²SCAN+rVV10 in our DFT code relaxed, mostly from a learned potential's proposal. Each element's binding energies are tied to one measured line, so the functionals' agreement on their size shows little, and it's their changes between members that test them. The runs have a frozen core, and on our test molecules r²SCAN's 2p shifts of Al, Si, P and S were on average 6 to 7% larger than all-electron PySCF's, by up to 0.6 eV, and some metals' were off by as large a share or more. A small shift whose initial- and final-state parts nearly cancel can be off by a larger one. A member with unlike atoms of an element gives the sort that its note names. Unless the quantity names an element, that atom can be of another element from one member to the next, as the one that binds comes first. Outside metals each face has its own zero, its vacuum level, so a change of binding energy between faces includes that of their potentials, and spectra wouldn't show it as it stands. Members can differ in their site and coverage, and their own records have the known errors."], "members": [{"member": "bare α-Al₂O₃(0001)", "note": "1s of surface O bonded to 3 Al, and to Si of the species; its own record has a doubt; its sort is unchecked against measurements", "r²SCAN": 1.58, "HSE06": 1.59, "PBEsol": 1.5}, {"member": "hydroxylated α-Al₂O₃(0001), with 15.3 bridging OH per nm²", "note": "1s of surface O bonded to H and 2 Al, and to Si of the species; its sort is unchecked against measurements", "r²SCAN": 2.49, "HSE06": 2.48, "PBEsol": 2.32}], "agreement": {"margin": 0.1, "all methods": {"on_each_member's_sign": {"agree": 2, "disagree": 0}, "on_each_pair's_order": {"agree": 1, "disagree": 0}}, "HSE06 against r²SCAN": {"on_each_member's_sign": {"agree": 2, "disagree": 0}, "on_each_pair's_order": {"agree": 1, "disagree": 0}, "mean_difference": 0.0, "mean_absolute_difference_as_percent_of_the_mean_size": 0.5, "mean_absolute_difference_in_changes_between_members_as_percent_of_their_mean_size": 2.2}, "PBEsol against r²SCAN": {"on_each_member's_sign": {"agree": 2, "disagree": 0}, "on_each_pair's_order": {"agree": 1, "disagree": 0}, "mean_difference": -0.125, "mean_absolute_difference_as_percent_of_the_mean_size": 6.1, "mean_absolute_difference_in_changes_between_members_as_percent_of_their_mean_size": 9.9}}}]}